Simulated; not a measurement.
{"property": "migration barrier of a dopant or an impurity", "host": "SiC", "host_structure": "4H", "guest": "Cl", "defect": "interstitial Cl", "charge": 1, "unpaired_electrons": 0, "choice_of_charge": "A rough first look in r²SCAN tried the charges +1 and −1. This one was taken as the lowest of those over part of the gap. It needn't be the stable one at a given Fermi level.", "definition": "The highest point of the lowest path that was found on which the guest can travel without end in at least one direction, counted from the defect's lowest form (a form is a relaxed local minimum), at a fixed charge and spin. As for diffusion in equilibrium, the path needn't pass through that form, though a guest that starts there has to get out of it first. The guest may take a host atom's site while that atom stays beside it (within 3.3 Å for the lowest form, unless the path has a lower one, and about 4.7 Å on the way, or 0.3 Å more in the larger cell). It leaves out the energy to form the defect, and any trapping at others.", "method": "Plane-wave PAW DFT in our DFT code, on the host's r²SCAN lattice, with the supercell fixed and all atoms free. Forms were relaxed from many starts and joined by climbing-image elastic bands, in r²SCAN at 420 eV, in 96 sites with one mean-value k-point. The search then went on from its low forms and hops in 400 sites with one mean-value k-point. In all it took 96 relaxations and 85 bands in r²SCAN. r²SCAN's barrier is from single points on the deciding structures, at 520 eV with 2×2×2 k-points. HSE06's adds to each of those the change from r²SCAN to HSE06 in the 96-site cell, where both relaxed the forms and the bands. HSE06 had no search of its own. The barrier has no spin polarisation. Single points at 420 eV, with the searches' k-points, then tested the lowest form and the highest saddle against r²SCAN's triplet and, if that lay under 2.5 eV above, against a start with opposite spins. Warnings about magnetism can come from those. A charged cell has a uniform background, and no correction, which would nearly cancel in a barrier. There is no zero-point, thermal, spin–orbit or added dispersion term.", "known_errors": "Against measured barriers of interstitials, r²SCAN missed 13 in covalent semiconductors, mostly silicon, by 0.11 eV on average (at worst 0.75 too low); 5 of H, Li and He in TiO₂, SnO₂ and In₂O₃ by 0.42 eV on average (at worst 1.15 too low); and 10 loosely measured ones, most in nitrides, by 0.43 eV on average (at worst 1.15 too low). HSE06 did about as well. None was of a halogen or in HfO₂, ZrO₂ or Al₂O₃, and a measured barrier can include trapping or be along a harder direction. The search can miss a lower form or path. A second one, with other random starts and twice the effort, moved 3 of 97 barriers by over 0.1 eV. VASP, on the same structures, came within 0.02 eV of 18 r²SCAN barriers of closed-shell defects in hosts with a gap, on average, and 0.11 at worst.", "migration_barrier_eV": {"r2SCAN": 1.97, "HSE06": 2.1}, "r2SCAN_barrier_is_for_travel": "within the (0 0 1) plane", "directions": {"about": "These are r²SCAN's as relaxed, and those by extent count from form A. Directions and planes are in the conventional cell, and stand for their equivalents, which together may span more dimensions than one path does. All but the lowest had a lighter search, and so are upper bounds.", "r2SCAN_barriers_by_extent_of_travel_eV": {"within the (0 0 1) plane": 1.98, "in all three dimensions": 2.34}}, "path": {"about": "Structures and energies here are r²SCAN's as relaxed, before the final single points, and energies count from form A. A letter stands for all of a form's copies by symmetry, and a hop may be taken either way. Up to five of the lowest forms are listed, with those on the path. Other atoms than those named may lie well off their sites.", "forms": {"A": {"r2SCAN_energy_eV": 0.0, "is": "Cl between the sites. Nearest to the guest are 1 C at 1.68 Å and 1 Si at 2.02 Å."}, "B": {"r2SCAN_energy_eV": 0.43, "is": "Cl between the sites. Nearest to the guest are 1 C at 1.68 Å and 1 Si at 1.96 Å."}, "C": {"r2SCAN_energy_eV": 0.44, "is": "Cl between the sites. Nearest to the guest are 1 C at 1.67 Å and 1 Si at 1.95 Å."}, "D": {"r2SCAN_energy_eV": 0.48, "is": "Cl between the sites. Nearest to the guest are 1 C at 1.66 Å and 1 Si at 1.95 Å."}, "E": {"r2SCAN_energy_eV": 0.59, "is": "Cl between the sites. Nearest to the guest are 1 C at 1.67 Å and 1 Si at 1.94 Å."}}, "hops": [{"hop": 1, "between": ["E", "A"], "largest_moves": "Si by 1.4 Å and Cl by 0.9 Å", "r2SCAN_energies_along_it_eV": [0.59, 1.19, 1.98, 0.75, 0.0], "is_the_highest": true}, {"hop": 2, "between": ["B", "E"], "largest_moves": "Cl by 1.1 Å", "r2SCAN_energies_along_it_eV": [0.43, 0.65, 0.95, 0.71, 0.55]}, {"hop": 3, "between": ["B", "D"], "largest_moves": "Cl by 1.2 Å and C by 1.0 Å", "r2SCAN_energies_along_it_eV": [0.43, 0.8, 1.49, 1.54, 1.06, 0.47]}, {"hop": 4, "between": ["D", "D"], "largest_moves": "Cl by 1.0 Å", "r2SCAN_energies_along_it_eV": [0.48, 0.52, 0.68, 0.54, 0.47]}, {"hop": 5, "between": ["A", "A"], "largest_moves": "Cl by 1.0 Å", "r2SCAN_energies_along_it_eV": [0.0, 0.16, 0.36, 0.15, -0.01]}], "a_sequence_of_hops_that_repeats": [1, 2, 3, 4, 3, 2, 1, 5], "at_the_highest_saddle": "Nearest to the guest are 2 C at 1.85 to 2.01 Å and 1 Si at 1.94 Å."}, "r2SCAN_as_relaxed_by_sites_in_the_supercell_eV": {"96": 1.86, "400": 1.98, "96, for the larger cell's form and saddle": 1.86}, "structures": {"about": "The cells are the host's r²SCAN ones. The atoms are those within 4.5 Å of the guest, in Å from it, as r²SCAN relaxed them. The saddle needn't lie beside the lowest form.", "space_group": "P6_3mc (186)", "conventional_cell_ang": [[3.078, 0.0, 0.0], [-1.539, 2.665, 0.0], [0.0, 0.0, 10.077]], "supercell_ang": [[15.388, 0.0, 0.0], [-7.694, 13.326, 0.0], [0.0, 0.0, 20.153]], "lowest_form": ["Cl 0.00 0.00 0.00", "C -0.56 0.32 1.55", "Si -0.56 0.32 -1.92", "C 1.14 -0.66 -1.82", "Si 1.09 1.24 1.79", "Si -0.53 -1.56 1.79", "C 2.55 0.30 0.97", "C 1.02 -2.36 0.97", "Si 1.03 -2.38 -0.97", "Si 2.58 0.29 -0.97", "C -2.14 -0.62 -1.73", "C -0.53 2.16 -1.73", "Si -2.14 1.24 1.70", "C -2.04 -2.34 0.96", "C 1.00 2.93 0.96", "Si -2.04 -2.35 -0.96", "Si 1.02 2.94 -0.96", "Si 2.56 -1.48 1.61", "C -0.51 -3.25 -1.59", "C 2.56 2.07 -1.59", "C -2.05 2.95 0.94", "C -3.58 0.30 0.94", "Si -3.59 0.31 -0.97", "Si -2.06 2.96 -0.97", "Si 1.13 -0.65 -3.63", "C 1.07 1.21 3.62", "C -0.52 -1.53 3.62", "C -0.53 0.30 -4.04", "Si -0.52 3.85 1.59", "Si -3.59 -1.47 1.59", "Si -0.51 0.30 4.17", "Si -2.18 -0.65 -3.59", "Si -0.52 2.22 -3.59", "C -2.09 1.20 3.57", "C 2.57 -3.27 -1.57", "C 4.11 -0.59 -1.57", "C -3.60 2.08 -1.59"], "highest_saddle": ["Cl 0.00 0.00 0.00", "C 1.12 -0.64 -1.33", "Si -1.37 0.80 -1.11", "C -0.90 0.52 1.71", "Si 0.81 -2.31 -0.56", "Si 2.41 0.45 -0.56", "Si 0.70 1.40 2.10", "Si -0.86 -1.31 2.10", "C 0.71 -2.19 1.37", "C 2.25 0.48 1.37", "C -2.60 -0.44 -1.26", "C -0.92 2.48 -1.26", "Si 0.78 -0.45 -3.11", "Si -2.37 -2.18 -0.52", "Si 0.71 3.15 -0.52", "Si 2.25 -1.30 2.01", "C -0.82 -3.04 -1.17", "C 2.23 2.23 -1.17", "Si -2.44 1.41 2.05", "C -2.38 -2.16 1.36", "C 0.68 3.14 1.36", "C -0.85 0.49 -3.58", "Si -2.48 -0.44 -3.15", "Si -0.86 2.37 -3.15", "C 2.32 -3.16 -1.17", "C 3.90 -0.42 -1.17", "Si -4.04 0.51 -0.51", "Si -2.46 3.25 -0.51", "C -3.95 0.50 1.36", "C -2.40 3.17 1.36", "C 0.72 1.39 3.96", "C -0.85 -1.32 3.96", "C 0.70 -2.21 -3.72", "C 2.26 0.50 -3.72", "Si -0.83 -3.07 -3.07", "Si 2.24 2.26 -3.07", "Si 3.82 -2.20 -0.53", "Si 0.70 -3.96 2.00", "Si 3.78 1.37 2.00"]}, "warnings_in_any_run_including_those_set_aside": {"cutoff_below_recommended": "The cutoff of 420 eV is below the recommended 500 eV.", "neb_end_point": "The last end point has a residual force of 0.118 eV/Å, so the barrier from this end point is underestimated.", "lost_moment": "An atom or the cell lost its initial magnetic moment."}, "run_times": ["a first look at one charge, with several r²SCAN relaxations side by side, in our DFT code (97 atoms): 122 s on 16 vCPUs (AMD EPYC).", "a stretch of the search, which is many r²SCAN relaxations and elastic bands, in our DFT code, 4 runs (97 to 401 atoms): 689 to 6,672 s each on 16 vCPUs (AMD EPYC).", "r²SCAN single point, in our DFT code, 2 runs (97 atoms): 14 s each on 16 vCPUs (AMD EPYC).", "r²SCAN single point, at the higher cutoff and on the finer mesh, in our DFT code, 3 runs (401 atoms): 267 to 333 s each on 16 vCPUs (AMD EPYC).", "relaxations in r²SCAN and then in HSE06, in our DFT code (97 atoms): 72 s on 16 vCPUs (AMD EPYC).", "elastic bands in r²SCAN and then in HSE06, with their ends' relaxations, in our DFT code, 2 runs (97 atoms): 199 to 230 s each on 16 vCPUs (AMD EPYC).", "HSE06 single point, in our DFT code (97 atoms): 29 s on 16 vCPUs (AMD EPYC).", "r²SCAN single points that test a closed shell against spin-polarised states, in our DFT code (401 atoms): 524 s on 16 vCPUs (AMD EPYC).", "r²SCAN and HSE06 single points that test a closed shell against spin-polarised states, in our DFT code, 2 runs (97 atoms): 136 to 150 s each on 16 vCPUs (AMD EPYC)."]}